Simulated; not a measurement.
{"formula": "LaAgOSe", "space_group": "P4/nmm", "property": "band gap", "method": {"name": "HSE06, without phonons or spin–orbit coupling, but for the values that name the coupling", "program": "dft", "known_error": "In our tests on 80 compounds of Cu or Ag, HSE06 missed the measured gap by 0.35 eV on average, and was usually too narrow."}, "structure": {"origin_choice": 2, "cell": {"a": 4.129, "c": 9.422}, "sites": [["Ag", "2a", 0.75, 0.25, 0], ["La", "2c", 0.25, 0.25, 0.3718], ["O", "2b", 0.75, 0.25, 0.5], ["Se", "2c", 0.25, 0.25, 0.8036]], "relaxed_in": "r²SCAN", "starting_structure": "a calculated one, made by putting other elements into a structure from the Materials Project or the Crystallography Open Database and relaxing it with the learned potential PET-OMat"}, "values": {"band_gap_eV": 2.17, "gap_type": "direct", "valence_top_at": "Γ", "conduction_bottom_at": "Γ", "least_direct_gap_eV": 2.17, "band_gap_with_spin_orbit_eV": 2.08}, "ground_state": {"method": "r²SCAN", "program": "dft", "energy_above_hull_meV_per_atom": 0, "band_gap_eV": 1.67, "magnetic_order": "none"}, "notes_on_the_results": {"notes": ["The gap with spin–orbit coupling is HSE06's, less the 0.09 eV that the coupling takes from the gap in r²SCAN on this structure."]}, "run_times": {"this_property": ["HSE06 single point (8 atoms, 64 k-points): 24 s on 16 vCPUs (AMD EPYC).", "r²SCAN+SOC single point with band energies (8 atoms, 64 k-points, with a search for the band edges over many further k-points): 10 s on 16 vCPUs (AMD EPYC).", "Together these used 9.1 vCPU-minutes.", "Of these, the runs added for a study of the band edges with spin–orbit coupling (methods run: r²SCAN+SOC) used 2.7 vCPU-minutes.", "A calculation may also rest on runs that weren't added for it."]}}